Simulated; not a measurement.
{"fragment": "Ti(N(CH3)2)3(NH3)Cp", "formula": "TiC11H26N4", "abbreviations": {"Cp": "cyclopentadienyl, C5H5"}, "face": "TiN(100)", "about": "Part of a network of reactions for the thermal atomic layer deposition of TiN on itself. The slab was cut from the crystal at rev-vdW-DF2's lattice (a = 4.230 Å), and is 6.4 Å thick, with its lowest 50% of atoms held and N and Ti outermost. In rev-vdW-DF2 it had the lowest surface energy of 6 endings with the film's own formula, of 6 low-index faces that aren't polar, each in its smallest cell. In rev-vdW-DF2's tests of this slab with Cl, CO and an adatom, a finer k-mesh than the energies' moved an energy of adsorption by up to 0.03 eV (1.4%), a wider cell (where the site was the same) by 0.010 eV (0.5%), and more held layers by 0.12 eV (6.2%), where the percentages are of those energies' mean size. Its low work function can bring the program's warning of density in the vacuum, but 7.5 Å more vacuum moved the energies of NH₃, NH₂ and Br by under 0.001 eV (0.1% of their binding). Vibrations are taken on a rigid slab, so by the reduced mass the stretch of a bond to one of its N, other than H's, can be a quarter or more too low.", "method": "Plane-wave PAW DFT. rev-vdW-DF2 made the structures and vibrations, from starts that learned potentials proposed, and r²SCAN+rVV10, optB88-vdW and RPBE are single points on those structures. optB88-vdW is close kin to rev-vdW-DF2, so their agreement shows little, and RPBE has no dispersion, so it binds large fragments too weakly. A star marks what is adsorbed. Each fragment is alone in its cell on a clean face, where a film that grows is crowded and rough. Energies are electronic, with no zero-point energy unless they say so. The slab is Ti60N60, with its lowest 60 atoms held, in a cell of 1.34 nm² by 27.5 Å, with a dipole correction. Its k-mesh is 2×2 shifted for structures and 2×2 shifted for energies, which are extrapolated from a Gaussian smearing of 0.2 eV. Each energy had a search for lower electronic states. rev-vdW-DF2's also tested for a magnet, and the other methods have spin only where it found one. Free molecules and solids were relaxed in rev-vdW-DF2 too, in cells and meshes of their own, and each method has one cutoff for them and the slab. Atoms count as bonded within 1.22 times the sum of their covalent radii plus 0.1 Å, and hollows of different stacking aren't told apart. Wavenumbers are with the slab held still, so by the reduced mass the stretch of a bond to one of its atoms is too low, by up to about half where that atom is much the lighter.", "search": "The learned potential PET-MAD relaxed 112 starts, which were made by docking it at random sites. It then tried 96 changes to the lowest. Another learned potential relaxed 144 more starts. DFT relaxed 2 of the proposed structures.", "known_errors": ["Against 9 binding energies of H, O and small molecules on Ru, Rh and Ir, derived from measurements, the mean absolute error was 0.33 eV (29% of the mean size) in rev-vdW-DF2, 0.49 (43%) in r²SCAN+rVV10, 0.33 (29%) in optB88-vdW and 0.29 (25%) in RPBE. In rev-vdW-DF2, all of them were too strong. RPBE's error is mostly that of NH₃ and two alkanes, which it binds too weakly or not at all. In rev-vdW-DF2, 7 differences between them of over 0.2 eV (0.61 on average) were 25% off, and 100% had the right sign. So rev-vdW-DF2 missed our pass mark (0.2 eV and 25%, with differences under 50% off and 85% right in sign). Trends between faces are barely tested. No measured case had a halogen, a precursor or a large ligand, or was on Mo or a compound.", "In all 26 whole reactions that were checked against tabulated enthalpies (of metal halides, carbonyls and RuO₄), all four methods put the way from the gaseous precursor to the film too far uphill, by a mean 1.6 to 1.9 eV a molecule (47% to 57% of the mean size). Their spread doesn't show this error, and how it's shared among the steps is unknown.", "A random 75 early fragments were searched again, about three times as hard and from another seed. In rev-vdW-DF2 that found a state over 0.1 eV lower (3% of a mean formation energy) in 6 of them, by at most 0.8 eV. The larger ones among them had had about 50 to 65 starts on PET-MAD, where later ones have 112."], "first_starts_that_became_something_else_on_PET-MAD": {"Ti(N(CH3)2)2(NH3)(Cp)* + N(CH3)2*": 25, "Ti(N(CH3)2)3(Cp)* + NH3*": 16, "Ti(N(CH3)2)3(NH3)* + (Cp)*": 6, "Ti([CH][CH]1[CH]2[CH][CH]12)(N(CH3)2)3* + NH3*": 1, "others": 2}, "formation_energy_eV": {"reaction": "Ti(solid) + 11 CH4(g) + 4 NH3(g) → Ti(N(CH3)2)3(NH3)(Cp)* + 15 H2(g)", "rev-vdW-DF2": 7.63, "r²SCAN+rVV10": 8.29, "optB88-vdW": 6.95, "RPBE": 13.65, "range": "6.70 eV, 73% of their mean size (1.34 eV without RPBE)", "signs": "agree"}, "in_rev-vdW-DF2": {"bonded": "Ti to 1 N and 4 Ti; N to 1 Ti (×3)", "bonds_to_the_slab_Å": {"Ti1–N(s)": [2.07], "Ti1–Ti(s)": [2.93, 3.01, 3.13, 3.35], "N6–Ti(s)": [2.2], "N15–Ti(s)": [2.14], "N24–Ti(s)": [2.18]}, "own_bonds_Å": {"Ti1–N6": 2.19, "C2–N6": 1.47, "N6–C7": 1.47, "Ti1–N15": 2.54, "C11–N15": 1.46, "N15–C16": 1.47, "Ti1–N24": 2.24, "C20–N24": 1.47, "N24–C25": 1.47, "C29–C31": 1.42, "C31–C33": 1.4, "Ti1–C35": 2.61, "C33–C35": 1.43, "C29–C37": 1.41, "C35–C37": 1.43, "Ti1–N39": 2.24}, "bader_charge_e": -0.64, "bader_charges_e": {"Ti1": 1.76, "C2": 0.31, "N6": -1.15, "C7": 0.3, "C11": 0.32, "N15": -1.12, "C16": 0.31, "C20": 0.31, "N24": -1.13, "C25": 0.31, "C29": -0.11, "C31": -0.08, "C33": -0.1, "C35": -0.21, "C37": -0.12, "N39": -1.13}, "work_function_eV": {"clean": 3.18, "with_it": 3.89}, "d_band_centre_of_the_bonded_atoms_when_clean_eV": 0.79, "moment_of_the_cell_μB": 0.13, "largest_move_of_a_slab_atom_Å": 0.21, "wavenumbers_cm-1": "46 59 68 87 92 113 115 120 136 139 156 162 164 192 197 211 218 225 228 245 252 257 263 264 275 284 291 306 317 361 367 378 397 411 456 461 468 516 549 563 593 598 609 615 672 698 718 795 819 839 851 893 899 909 994 998 999 1001 1008 1045 1047 1049 1055 1058 1071 1078 1081 1102 1104 1109 1123 1172 1177 1183 1243 1257 1337 1347 1353 1357 1361 1385 1387 1391 1409 1417 1423 1427 1429 1435 1439 1441 1445 1451 1455 1457 1471 1497 1538 1581 2723 2758 2779 2865 2866 2871 2884 2900 2901 2905 2907 2934 2943 2997 3049 3063 3095 3097 3108 3121 3137 3166 3209 3215 3316 3392", "poses_and_their_eV_above_it_on_the_structures_mesh": [["Ti to 1 N and 4 Ti; N to 1 Ti (×3)", 0.0], ["N to 1 Ti", 0.88]], "structure_Å": "Ti1 0.00 0.00 2.23; C2 -2.97 0.45 2.85; H3 -2.89 -0.62 2.71; H4 -3.94 0.79 2.43; H5 -3.01 0.66 3.94; N6 -1.86 1.16 2.21; C7 -2.10 2.56 2.60; H8 -1.48 3.26 2.04; H9 -1.91 2.73 3.68; H10 -3.17 2.81 2.43; C11 -0.11 -3.39 2.69; H12 0.91 -3.28 2.33; H13 -0.12 -3.43 3.80; H14 -0.47 -4.39 2.35; N15 -0.99 -2.33 2.18; C16 -2.32 -2.75 2.68; H17 -2.42 -2.62 3.77; H18 -2.48 -3.83 2.47; H19 -3.14 -2.21 2.19; C20 2.85 1.48 2.66; H21 2.92 1.47 3.77; H22 3.50 2.33 2.33; H23 3.29 0.56 2.27; N24 1.47 1.68 2.21; C25 1.10 2.98 2.80; H26 0.16 3.36 2.39; H27 1.00 2.91 3.90; H28 1.89 3.73 2.59; C29 0.22 -1.49 5.76; H30 0.06 -2.51 6.10; C31 1.32 -0.66 6.09; H32 2.17 -0.95 6.71; C33 1.12 0.60 5.50; H34 1.76 1.47 5.64; C35 -0.11 0.56 4.78; H36 -0.67 1.45 4.49; C37 -0.68 -0.74 4.98; H38 -1.68 -1.04 4.69; N39 1.72 -1.16 3.08; H40 2.43 -1.72 2.61; H41 2.20 -0.49 3.69; H42 1.25 -1.77 3.77; Ti(s) -1.70 0.91 0.03; Ti(s) -0.95 -2.04 0.06; Ti(s) 2.00 -1.31 -0.12; Ti(s) 1.25 1.63 0.03; N(s) 0.15 -0.20 0.18"}, "run_times": ["a search for a fragment's poses with the learned potential PET-MAD (162 atoms): 2,398 s on 16 vCPUs (AMD EPYC).", "relaxations with a learned potential, and not DFT (162 atoms): 46 s on one shared H100.", "rev-vdW-DF2 relaxation of a slab, 3 runs (120 to 162 atoms): 53 to 3,073 s each on 16 vCPUs (AMD EPYC, Intel Xeon).", "rev-vdW-DF2 single point on a slab, with a search for lower electronic states, 3 runs (120 to 162 atoms): 42 to 694 s each on 16 vCPUs (AMD EPYC).", "r²SCAN+rVV10 single point on a slab, with a search for lower electronic states, 2 runs (120 to 162 atoms): 413 to 2,745 s each on 16 vCPUs (Intel Xeon).", "optB88-vdW single point on a slab, with a search for lower electronic states, 2 runs (120 to 162 atoms): 58 to 654 s each on 16 vCPUs (AMD EPYC, Intel Xeon).", "RPBE single point on a slab, with a search for lower electronic states, 2 runs (120 to 162 atoms): 42 to 341 s each on 16 vCPUs (AMD EPYC).", "rev-vdW-DF2 force constants of an adsorbate by finite differences in the DFT code, 7 runs (162 atoms): 1,897 to 5,711 s each on 16 vCPUs (AMD EPYC, Intel Xeon)."]}